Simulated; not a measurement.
{"formula": "TlCl2", "space_group": "I4_1/a", "property": "band gap under pressure", "method": {"name": "r²SCAN+rVV10, from cells of slightly less and more volume with the shape and atoms relaxed, at 0 K", "program": "dft", "known_error": "In our tests of r²SCAN on nine mostly stiff crystals without moments, the gap's dE/d ln V was on average 1.0 eV from the measured one and its dE/dP 7 meV per GPa, though a soft crystal's error per GPa can be many times that."}, "notes": ["The slopes leave out spin–orbit coupling, which can change them.", "The remaining notes are on the crystal's structure and ground state.", "The gap of a halide in r²SCAN+rVV10 is typically 25 to 35% too narrow, by our tests."], "values": {"gap_slope_with_pressure_meV_per_GPa": -170, "gap_slope_with_log_volume_eV": 3.36, "least_direct_gap_slope_with_log_volume_eV": 3.28, "hydrostatic_bulk_modulus_GPa": 19.8}, "structure": {"origin_choice": 2, "cell": {"a": 6.975, "c": 15.058}, "sites": [["Tl", "4a", 0, 0.25, 0.125], ["Tl", "4b", 0, 0.25, 0.625], ["Cl", "16f", 0.1708, 0.0082, 0.2141]], "relaxed_in": "r²SCAN+rVV10", "starting_structure": "a calculated one from the Materials Project"}, "ground_state": {"method": "r²SCAN+rVV10", "program": "dft", "energy_above_hull_meV_per_atom": 12, "band_gap_eV": 2.27, "band_gap_with_spin_orbit_eV": 2.26, "magnetic_order": "none"}, "notes_on_the_results": {"notes": ["With 2% less and more volume (steps of 0.02 in ln V), and the shape and atoms relaxed, the pressure changes by +0.43 and −0.37 GPa, which is a bulk modulus of 19.8 GPa. Each 1% of volume changes a by 0.27% and c by 0.46%.", "The r²SCAN+rVV10 gap changes by −65 meV when squeezed and by +69 meV when stretched, so dE/d ln V is 3.36 eV and dE/dP is −169.7 meV per GPa.", "The least direct gap changes by −64 meV when squeezed and by +67 meV when stretched, so its dE/d ln V is 3.28 eV and its dE/dP is −165.4 meV per GPa."]}, "run_times": {"this_property": ["r²SCAN+rVV10 relaxation in a fixed cell, 5 runs (12 atoms, 128 k-points): from 7 s (1 step) to 14 s (4 steps) on 16 vCPUs (AMD EPYC), summing to 54 s.", "r²SCAN+rVV10 single point with band energies, 2 runs (12 atoms, 32 k-points, bands at 42 k-points): 8 to 9 s each on 16 vCPUs (AMD EPYC).", "r²SCAN+rVV10 single point with band energies (12 atoms, 32 k-points, bands at 18 k-points): 12 s on 4 vCPUs (AMD EPYC).", "Together these used 20 vCPU-minutes."]}}